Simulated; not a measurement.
{"formula": "CaPdZn", "space_group": "Pnma", "property": "electric field gradients and quadrupole couplings", "method": {"name": "r²SCAN", "program": "our DFT code", "known_error": "In our tests on 74 crystals, 83 quadrupole couplings of various elements lay typically 10% from the measured ones, and within 25% four times in five, though small ones can be far off."}, "notes": ["The gradients are for atoms at rest. Vzz is the tensor's principal value of largest size. A coupling is the size of eQVzz/h, for the isotope's tabulated quadrupole moment Q (Stone, IAEA, INDC(NDS)-0833, 2021).", "The gradient at Pd is what is left of large parts that cancel. In our repeats of gradients over 0.3 × 10²¹ V/m² that passed our other checks, our DFT code's and VASP's sizes differed by over a quarter at 3 of 36 sites of Pd and 12 of 55 of Pt."], "caution": "Some of these results are doubtful; see the notes after them.", "values": {"sites": {"Ca": {"Vzz_1e21_V_per_m2": 0.8, "asymmetry": 0.28, "isotope": "43Ca", "quadrupole_coupling_size_MHz": 0.785, "highest_NQR_line_MHz": 0.167}, "Pd": {"Vzz_1e21_V_per_m2": 4.99, "asymmetry": 0.66, "isotope": "105Pd", "quadrupole_coupling_size_MHz": 79.6, "highest_NQR_line_MHz": 22.3}, "Zn": {"Vzz_1e21_V_per_m2": 2.66, "asymmetry": 0.58, "Vzz_axis": "at 77° to its shortest bond (to Pd)", "isotope": "67Zn", "quadrupole_coupling_size_MHz": 7.84, "highest_NQR_line_MHz": 2.22}}}, "structure": {"cell": {"a": 7.127, "b": 4.401, "c": 7.628}, "sites": [["Ca", "4c", 0.0099, 0.25, 0.1935], ["Pd", "4c", 0.2975, 0.25, 0.9012], ["Zn", "4c", 0.1698, 0.25, 0.5801]], "relaxed_in": "r²SCAN", "starting_structure": "a calculated one from the Materials Project"}, "ground_state": {"method": "r²SCAN", "program": "our DFT code", "energy_above_hull_meV_per_atom": 0, "magnetic_order": "none"}, "notes_on_the_results": {"notes": ["At Ca and Pd, a coarser mesh of k-points may change the gradient by up to a quarter, or by 0.04 × 10²¹ V/m² where it is small."]}, "run_times": {"this_property": ["Our DFT code, r²SCAN single point with electric field gradients, 2 runs (12 atoms): 10 s (400 k-points) and 15 s (792 k-points) on 16 vCPUs (AMD EPYC)."]}}